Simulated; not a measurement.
{"material": "amorphous SiO₂/largely crystalline HfO₂ with an oxide layer of 75% Ge and 25% Pa", "family": "dipole layers between amorphous silica and largely crystalline hafnia", "design": {"dopant": "Pa", "codopant": "Ge", "share": 75}, "added_cations_1e14_per_cm2": {"Ge": 5.44, "Pa": 1.81}, "method": "Learned potentials made this structure. NEP89 quenched the two films, and PET-MAD relaxed them, and then, with every mass set to 25 u, melted the middle of the stack at 5000 K, held it at 3200 K for 4.5 ps, cooled it to 1400 K in 9 ps and then to 100 K, and relaxed it. r²SCAN at 500 eV (PAW, Γ point, dipole correction) then relaxed it for up to 12 steps, towards 0.12 eV/Å. Atoms tagged 0 stayed where the potentials put them, and those tagged 2 moved as one body. The undoped stacks' and crystalline oxides' values were calculated beforehand in the DFT code, with the same PAW files. A threshold shift is the vacuum step of a blank, which is the same stack with a layer of HfO₂, less this stack's.", "check_against_measurements": "This method missed its check: for six elements, differences between mean shifts were 0.32 V off, where 0.25 was allowed and predicting no change gives 0.44. That supports a large change's direction, and not its size. The other quantities are unchecked. No measured shift was compared for Ge. No measured shift was compared for Pa.", "limits": "There is no silicon channel, gate metal or fixed charge, and the layer was put at the interface by hand. The potentials have no explicit long-range electrostatics. PET-MAD's energies favour large dipoles more than r²SCAN's do, so it probably exaggerates differences between layers. The slab's free faces can set its gap. The melt's height is fixed by an assumed volume for each oxide, which the added thickness mostly repeats.", "note": "This is one small glass. Its step scatters from glass to glass by 0.6 to 1.2 V, depending on the layer, so only the mean of many is a prediction. A state's shares are as the DFT code divides it among the atoms, and another division would give other shares.", "zero_of_the_shifts": "The blank only adds HfO₂ to HfO₂, which should shift nothing, yet its vacuum step lies 0.26 ± 0.05 V from that of the stack with no layer, for an unknown cause. So the zero of these shifts is unsure by about that much, and those from the blank were mostly more negative than the measured ones. This layer's mean shift is negative from the blank and positive from the stack with no layer, so the calculation doesn't show which way it moves a threshold.", "threshold_shift_of_all_cells_V": {"mean": -0.126, "standard_error": 0.066, "cells": 125, "mean_from_the_stack_with_no_layer": 0.135}, "r2SCAN": {"vacuum_step_hafnia_less_silica_eV": -1.049, "slab_gap_eV": 2.976, "highest_filled_state_shares": {"O": 0.96, "Si": 0.0, "Hf": 0.04, "Ge": 0.0, "Pa": 0.0}, "lowest_empty_state_shares": {"O": 0.2, "Si": 0.0, "Hf": 0.02, "Ge": 0.01, "Pa": 0.77}, "threshold_shift_V": -0.346, "largest_force_left_eV_per_angstrom": 0.074, "dopants": {"Ge": {"effective_coordination_number": 3.93, "oxygen_bond_angstrom": 1.755, "share_of_its_oxygens_on_Si": 0.28, "share_of_its_oxygens_on_Hf": 0.39}, "Pa": {"effective_coordination_number": 5.37, "oxygen_bond_angstrom": 2.152, "share_of_its_oxygens_on_Si": 0.09, "share_of_its_oxygens_on_Hf": 0.73}}, "Si_O_Si_bridges": 45, "oxygens_on_one_Si": 6, "O_O_bonds": 0}, "structure_from_the_learned_potentials": {"cell_angstrom": [10.5, 10.5, 29.0], "elements": "O O Si O Si O O O O O Si Si O O O O O O O Si O O Si O O O O O Si O O O O Si O Si O Si O O Si O O O Si O O O Si O Si Si Si Si Si O O O O O O O O O Si Si Si Si O Si O Si O O O Hf O O O O O O O Hf Hf O O O O O Hf Hf O O O O O O Hf Hf O O Hf O Hf O O Hf Hf O Hf Hf O O Hf O Hf O O Hf O O O O O O Hf O Hf O O Hf O O O Hf O Hf Hf O O Hf Hf O O O O Ge O Ge O Ge Ge O O Pa Ge O O O Pa O Ge O O O O O O", "tags": "1110110010000111110001001100101010111010100110110100000000110000011111112122121211122221112122111121111112211221122212222121222211221112112221121111111111111111111111111", "positions_angstrom": [[1.771, 3.501, 11.716], [10.339, 4.712, 9.449], [1.183, 0.69, 9.018], [2.556, 7.418, 8.513], [2.131, 2.93, 13.204], [6.939, 10.223, 14.695], [2.048, 0.667, 7.686], [3.734, 3.728, 5.753], [1.298, 9.671, 9.602], [0.396, 8.59, 7.469], [4.088, 7.032, 8.163], [5.14, 9.681, 6.634], [4.251, 5.845, 7.076], [3.466, 1.991, 12.978], [4.587, 0.221, 11.289], [7.877, 4.029, 12.243], [0.276, 7.291, 9.747], [0.616, 5.824, 11.886], [7.866, 5.01, 7.364], [4.957, 4.532, 6.437], [5.914, 10.472, 7.836], [8.182, 10.446, 9.214], [1.022, 4.642, 8.326], [4.654, 8.32, 7.373], [4.069, 2.828, 10.551], [6.181, 8.955, 9.899], [7.579, 8.41, 7.664], [7.849, 2.363, 8.103], [7.635, 2.444, 11.98], [9.134, 9.117, 5.592], [0.495, 6.633, 16.379], [1.551, 3.405, 7.415], [7.107, 4.32, 9.73], [1.189, 8.236, 8.817], [6.041, 2.225, 12.001], [10.268, 5.978, 10.531], [4.796, 8.139, 11.839], [7.139, 3.821, 8.183], [3.496, 5.844, 11.726], [9.204, 5.132, 5.221], [2.515, 3.208, 10.31], [6.347, 9.361, 5.558], [3.873, 10.435, 5.961], [2.328, 4.525, 9.365], [5.604, 9.448, 11.328], [7.524, 7.031, 5.477], [6.161, 5.912, 11.627], [10.214, 1.299, 8.713], [2.306, 0.413, 6.103], [1.852, 1.782, 9.958], [7.704, 5.474, 5.815], [7.001, 9.549, 8.659], [0.225, 5.644, 5.608], [2.143, 3.384, 5.873], [7.676, 8.526, 6.039], [5.615, 3.677, 7.654], [6.231, 4.824, 5.409], [2.024, 1.841, 5.369], [4.786, 6.64, 9.555], [8.464, 2.063, 10.645], [0.423, 7.21, 5.152], [0.58, 5.734, 7.202], [1.295, 9.807, 5.437], [1.266, 4.502, 5.044], [0.193, 8.676, 5.877], [4.784, 6.642, 11.186], [7.456, 5.127, 11.09], [8.686, 1.463, 9.171], [8.699, 6.133, 10.887], [7.848, 10.415, 13.353], [8.192, 1.496, 13.147], [4.524, 1.791, 11.724], [9.285, 6.825, 22.122], [9.186, 2.639, 18.317], [7.536, 9.578, 23.895], [5.788, 8.289, 23.515], [9.302, 0.128, 18.354], [2.29, 4.306, 21.932], [9.352, 5.371, 18.429], [4.04, 1.895, 23.954], [7.506, 8.138, 19.998], [2.258, 5.429, 18.458], [0.661, 8.146, 19.898], [9.292, 3.047, 23.52], [0.537, 0.462, 22.421], [5.794, 4.297, 21.935], [0.541, 1.896, 23.949], [6.03, 2.52, 18.275], [8.925, 8.516, 15.674], [4.385, 0.373, 16.318], [9.286, 8.29, 23.514], [9.356, 9.258, 19.797], [4.033, 9.58, 23.889], [7.537, 7.138, 23.942], [4.118, 0.167, 20.108], [5.817, 7.803, 18.023], [4.034, 8.162, 19.872], [4.098, 2.935, 19.987], [7.537, 5.706, 22.415], [7.667, 1.418, 18.779], [6.226, 10.4, 18.131], [4.142, 5.458, 20.24], [5.796, 9.249, 19.815], [0.529, 5.426, 20.314], [2.314, 9.391, 19.712], [4.035, 7.14, 23.941], [4.037, 4.335, 23.887], [2.29, 4.02, 19.879], [0.494, 1.527, 18.478], [0.533, 9.581, 23.886], [4.036, 5.709, 22.415], [7.634, 6.638, 18.575], [7.553, 2.874, 20.241], [7.542, 1.893, 23.956], [4.038, 0.462, 22.427], [0.539, 4.336, 23.883], [3.975, 6.613, 18.521], [5.791, 9.548, 21.937], [2.288, 6.828, 22.117], [5.792, 3.044, 23.522], [2.29, 1.576, 22.133], [0.566, 0.155, 20.27], [5.787, 6.822, 22.125], [0.514, 2.886, 20.068], [2.285, 9.552, 21.931], [9.29, 4.301, 21.932], [2.29, 3.047, 23.518], [5.791, 1.572, 22.14], [2.363, 7.705, 15.687], [8.999, 5.885, 14.268], [9.288, 1.576, 22.136], [7.539, 0.459, 22.428], [7.534, 0.15, 20.34], [7.438, 5.434, 20.199], [4.143, 3.179, 16.52], [2.286, 8.292, 23.511], [2.145, 0.156, 18.186], [5.818, 3.948, 19.836], [0.537, 5.711, 22.41], [7.542, 4.334, 23.89], [9.282, 9.551, 21.935], [9.313, 3.993, 19.862], [0.537, 6.612, 18.569], [0.538, 7.14, 23.937], [6.916, 9.843, 12.17], [1.165, 9.258, 15.281], [9.453, 0.705, 15.456], [10.241, 2.259, 15.251], [6.188, 4.532, 15.107], [4.964, 4.67, 16.408], [8.814, 3.317, 15.328], [2.113, 5.72, 12.794], [7.911, 4.775, 15.141], [2.404, 4.37, 13.924], [5.7, 5.163, 18.065], [5.745, 9.353, 16.175], [10.042, 9.67, 14.911], [7.922, 6.104, 16.469], [2.252, 2.674, 18.399], [9.269, 7.819, 18.283], [4.021, 1.575, 18.047], [2.061, 7.023, 13.903], [9.399, 6.86, 15.715], [2.396, 7.893, 17.877], [4.206, 8.452, 15.275], [3.926, 6.097, 16.413], [9.284, 9.63, 13.314], [0.742, 2.304, 16.613], [0.821, 2.216, 13.838]]}, "structure_after_r2SCAN": {"cell_angstrom": [10.5, 10.5, 29.0], "elements": "O O Si O Si O O O O O Si Si O O O O O O O Si O O Si O O O O O Si O O O O Si O Si O Si O O Si O O O Si O O O Si O Si Si Si Si Si O O O O O O O O O Si Si Si Si O Si O Si O O O Hf O O O O O O O Hf Hf O O O O O Hf Hf O O O O O O Hf Hf O O Hf O Hf O O Hf Hf O Hf Hf O O Hf O Hf O O Hf O O O O O O Hf O Hf O O Hf O O O Hf O Hf Hf O O Hf Hf O O O O Ge O Ge O Ge Ge O O Pa Ge O O O Pa O Ge O O O O O O", "tags": "1110110010000111110001001100101010111010100110110100000000110000011111112122121211122221112122111121111112211221122212222121222211221112112221121111111111111111111111111", "positions_angstrom": [[1.791, 3.459, 11.715], [10.393, 4.73, 9.501], [1.22, 0.704, 9.043], [2.556, 7.418, 8.513], [2.2, 2.953, 13.209], [7.268, 10.108, 14.734], [2.048, 0.667, 7.686], [3.734, 3.728, 5.753], [1.303, 9.674, 9.599], [0.396, 8.59, 7.469], [4.088, 7.032, 8.163], [5.14, 9.681, 6.634], [4.251, 5.845, 7.076], [3.536, 2.016, 13.023], [4.734, 0.255, 11.375], [7.987, 4.023, 12.236], [0.295, 7.301, 9.763], [0.751, 5.924, 11.935], [7.866, 5.01, 7.364], [4.957, 4.532, 6.437], [5.914, 10.472, 7.836], [8.234, 10.436, 9.12], [1.022, 4.642, 8.326], [4.654, 8.32, 7.373], [4.148, 2.862, 10.619], [6.243, 8.988, 9.938], [7.579, 8.41, 7.664], [7.849, 2.363, 8.103], [7.7, 2.44, 12.044], [9.134, 9.117, 5.592], [1.009, 6.677, 16.568], [1.551, 3.405, 7.415], [7.16, 4.333, 9.727], [1.189, 8.236, 8.817], [6.105, 2.276, 12.158], [10.35, 5.997, 10.592], [4.911, 8.153, 11.868], [7.139, 3.821, 8.183], [3.575, 5.879, 11.744], [9.204, 5.132, 5.221], [2.584, 3.202, 10.324], [6.347, 9.361, 5.558], [3.873, 10.435, 5.961], [2.357, 4.5, 9.356], [5.732, 9.468, 11.392], [7.524, 7.031, 5.477], [6.234, 5.914, 11.611], [10.26, 1.374, 8.818], [2.306, 0.413, 6.103], [2.004, 1.744, 9.952], [7.704, 5.474, 5.815], [7.001, 9.549, 8.659], [0.225, 5.644, 5.608], [2.143, 3.384, 5.873], [7.676, 8.526, 6.039], [5.615, 3.677, 7.654], [6.231, 4.824, 5.409], [2.024, 1.841, 5.369], [4.81, 6.679, 9.556], [8.393, 1.997, 10.656], [0.423, 7.21, 5.152], [0.58, 5.734, 7.202], [1.295, 9.807, 5.437], [1.266, 4.502, 5.044], [0.193, 8.676, 5.877], [4.864, 6.664, 11.189], [7.533, 5.117, 11.096], [8.694, 1.464, 9.174], [8.78, 6.13, 10.952], [8.078, 10.386, 13.353], [8.325, 1.485, 13.179], [4.611, 1.829, 11.798], [9.898, 6.846, 22.307], [9.788, 2.682, 18.519], [8.148, 9.598, 24.08], [6.401, 8.31, 23.7], [9.892, 0.175, 18.548], [2.902, 4.326, 22.117], [9.945, 5.431, 18.636], [4.652, 1.916, 24.139], [8.088, 8.18, 20.183], [2.84, 5.484, 18.628], [1.248, 8.195, 20.095], [9.904, 3.067, 23.705], [1.15, 0.482, 22.606], [6.406, 4.318, 22.12], [1.154, 1.916, 24.134], [6.618, 2.592, 18.482], [9.3, 8.457, 15.739], [4.951, 0.452, 16.525], [9.899, 8.31, 23.699], [9.938, 9.303, 19.98], [4.645, 9.6, 24.074], [8.149, 7.158, 24.127], [4.724, 0.211, 20.315], [6.389, 7.868, 18.198], [4.601, 8.207, 20.032], [4.674, 2.986, 20.125], [8.15, 5.727, 22.6], [8.247, 1.478, 18.968], [6.756, 10.462, 18.299], [4.748, 5.507, 20.404], [6.379, 9.3, 19.996], [1.142, 5.467, 20.495], [2.9, 9.438, 19.919], [4.647, 7.16, 24.126], [4.65, 4.355, 24.072], [2.866, 4.069, 20.047], [1.089, 1.558, 18.676], [1.145, 9.601, 24.071], [4.648, 5.729, 22.6], [8.215, 6.693, 18.771], [8.153, 2.913, 20.435], [8.154, 1.914, 24.141], [4.65, 0.482, 22.612], [1.152, 4.357, 24.068], [4.535, 6.671, 18.677], [6.404, 9.568, 22.122], [2.9, 6.848, 22.302], [6.404, 3.064, 23.707], [2.903, 1.596, 22.318], [1.16, 0.198, 20.452], [6.4, 6.842, 22.31], [1.116, 2.928, 20.261], [2.897, 9.572, 22.116], [9.902, 4.321, 22.117], [2.903, 3.068, 23.703], [6.403, 1.593, 22.325], [2.74, 7.817, 15.812], [9.571, 5.791, 14.488], [9.9, 1.596, 22.321], [8.151, 0.479, 22.613], [8.118, 0.185, 20.509], [8.024, 5.472, 20.377], [4.726, 3.256, 16.756], [2.899, 8.312, 23.696], [2.78, 0.224, 18.41], [6.415, 4.009, 20.02], [1.149, 5.731, 22.595], [8.154, 4.354, 24.075], [9.894, 9.571, 22.12], [9.912, 4.032, 20.052], [1.122, 6.674, 18.765], [1.15, 7.161, 24.122], [7.089, 9.816, 12.204], [1.458, 9.286, 15.334], [9.716, 0.671, 15.572], [10.595, 2.184, 15.46], [6.696, 4.638, 15.258], [5.511, 4.757, 16.585], [9.186, 3.253, 15.635], [2.238, 5.808, 12.87], [8.42, 4.766, 15.376], [2.453, 4.396, 13.916], [6.269, 5.232, 18.235], [6.205, 9.393, 16.368], [10.321, 9.675, 14.944], [8.477, 6.086, 16.69], [2.811, 2.749, 18.527], [9.849, 7.882, 18.454], [4.596, 1.661, 18.258], [2.387, 7.049, 14.053], [9.916, 6.85, 15.892], [2.917, 7.944, 18.019], [4.575, 8.588, 15.512], [4.495, 6.185, 16.568], [9.544, 9.652, 13.346], [1.218, 2.124, 16.724], [0.959, 2.199, 13.923]]}, "run_times": ["melt and quench of 2 cells with the learned potential PET-MAD, 64 runs (169 atoms): 3,075 to 6,263 s each on 4 vCPUs (AMD EPYC, Intel Xeon).", "r²SCAN relaxation, 128 runs (169 atoms): 196 to 2,552 s each on 16 vCPUs (AMD EPYC, Intel Xeon).", "HSE06 single point, 4 runs (169 atoms): 433 to 587 s each on 16 vCPUs (AMD EPYC)."]}